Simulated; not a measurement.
{"formula": "Ba2In5P5", "space_group": "Pnma", "property": "point defect", "of": {"defect": "P vacancy", "site": ["P", "4c", 0.3849, 0.25, 0.5116]}, "method": {"name": "DD-RSH-CAM supercell at one k-point, with the atoms held where r²SCAN+rVV10 left them after a search in PBEsol, and corrected for its size", "program": "VASP 6.6.1, with our DFT code for the band gap and the permittivities, and pydefect 0.10.1 for the correction"}, "caution": "Some of these results are doubtful; see the notes after them.", "values": {"host_band_gap_eV": 0.83, "stable_charges": null, "transition_levels": [{"charges": "+1/-1", "above_valence_band_eV": null, "below_conduction_band_eV": null}]}, "structure": {"cell": {"a": 17.316, "b": 4.17, "c": 17.519}, "sites": [["Ba", "4c", 0.0196, 0.25, 0.1216], ["Ba", "4c", 0.0415, 0.25, 0.63], ["In", "4c", 0.1576, 0.25, 0.3102], ["In", "4c", 0.1717, 0.25, 0.9412], ["In", "4c", 0.2897, 0.25, 0.6258], ["In", "4c", 0.3134, 0.25, 0.2767], ["In", "4c", 0.3298, 0.25, 0.9725], ["P", "4c", 0.084, 0.25, 0.4412], ["P", "4c", 0.1046, 0.25, 0.8088], ["P", "4c", 0.3025, 0.25, 0.1249], ["P", "4c", 0.3849, 0.25, 0.5116], ["P", "4c", 0.3917, 0.25, 0.7353]], "relaxed_in": "r²SCAN+rVV10", "starting_structure": "a measured one from the Crystallography Open Database"}, "ground_state": {"method": "r²SCAN+rVV10", "program": "our DFT code", "energy_above_hull_meV_per_atom": 0, "magnetic_order": "none"}, "notes_on_the_results": {"notes": ["Charges from +3 to −1 were calculated, in a supercell of 144 atoms whose images lie 12.5 Å apart. There, at one mean-value k-point, away from Γ, VASP relaxed 17 defect structures with PBEsol, and then, with r²SCAN+rVV10, the best at each charge that the defect held. A relaxation stops, often at its first step in the second functional, once it is predicted to gain under 4 meV more in the first or 8 meV in the second, and that gain is counted. One that runs out of steps may have up to 50 meV left. The size correction (after Kumagai and Oba) uses a static permittivity of 18 to 22 by axis. Of three sites it is on the one that is lowest at a charge of +1, by 0.18 and 0.38 eV in PBEsol. Its other charges were started only there, and on another site its levels may differ. Of the five sites that P has, only three were calculated.", "VASP then ran DD-RSH-CAM on two of the defect's structures and on the perfect cell, with the atoms held. Those are the states that were stable in r²SCAN or might become so, and the hybrid hasn't tested any other charge. The valence-band top is the perfect cell's highest level, moved by r²SCAN's step from its k-point to the true top, and the gap of 0.8 eV is DD-RSH-CAM's by our DFT code. DD-RSH-CAM's share of exact exchange falls from 100% at short range to 9% at long range, which is the inverse of the crystal's electronic permittivity, and is half way between at 0.4 Å.", "As the Fermi level rises through the gap, the defect's charge seems to go from +1 to −1. (+1/−1) isn't settled: at a charge of 0, the search for a trapped electron found only one that has at most a quarter of its orbital on any one atom, and whose depth this method can't give. Such a carrier can still be a small polaron that one atom shares with its neighbours. By r²SCAN or r²SCAN+rVV10, with the self-interaction taken out, most that we examined had over two thirds of their orbital on seven atoms. Whatever that state's energy, the charges +1 and −1 cross 0.51 eV above the valence-band top and 0.32 eV below the conduction-band bottom, so the donor level is at least that deep. The charge of −1 may not be stable at all, since the state at a charge of 0 may lie lower.", "Counting from the valence-band top, the study from r²SCAN+rVV10's energies, in HSE06's gap of 0.9 eV, has (+1/−1) unsettled at 0.45 eV. Not all of that study's levels are settled.", "At a charge of +1, its 3 nearest In (at first 2.61 Å away) move by up to 0.4 Å outwards and 0.3 Å inwards. At a charge of −1, its 3 nearest In (at first 2.61 Å away) move about 0.35 Å inwards.", "The study in r²SCAN has these doubts, which the hybrid hasn't tested. A separate search, for the crystal's doping limits, found this defect lower, with a formation energy at the valence-band top of 2.82 eV at a charge of −2 and 3.57 eV at −3, though perhaps on another site. So a stable charge or a level may be missing or wrong here.", "The remaining notes are on the crystal's structure and ground state.", "At its size, the gap in r²SCAN+rVV10 is typically 20 to 40% too narrow, by our tests, and can be under half the real one."], "on_the_method": {"known_error": "This sort of defect wasn't checked systematically, but donors' levels deeper than 0.1 eV were 0.4 eV from measured ones on average, and anion vacancies' 0.2 eV."}}, "run_times": {"this_property": ["Our DFT code, r²SCAN DFPT permittivity and Born charges with their ground state (48 atoms, 40 k-points, further k-points of its own for the field's response): 5.2 min on 16 vCPUs (AMD EPYC).", "Our DFT code, RPA@r²SCAN dielectric matrix at one q-point with its ground state (48 atoms, 2 k-points, 5,277 empty bands, 100 eV screening cutoff): 29 min on 16 vCPUs (AMD EPYC).", "Our DFT code, DD-RSH-CAM single point (48 atoms, 5 k-points): 2.0 min on 32 vCPUs (AMD EPYC).", "Our DFT code, DD-RSH-CAM's screened stand-in single point with band energies (48 atoms, 5 k-points, bands at 1 k-point): 6.2 min on 32 vCPUs (Intel Xeon).", "Our DFT code, r²SCAN single point (48 atoms, 8 k-points): 37 s on 4 vCPUs (AMD EPYC).", "Our DFT code, r²SCAN single point (48 atoms, 40 k-points): 25 s on 16 vCPUs (AMD EPYC).", "Our DFT code, r²SCAN single point with band energies, 2 runs (48 atoms, 24 k-points): 30 s (bands at 5 k-points) and 77 s (bands at 68 k-points) on 16 vCPUs (AMD EPYC).", "Our DFT code, HSE06 single point with band energies (48 atoms, 5 k-points, bands at 1 k-point): 4.8 min on 32 vCPUs (AMD EPYC).", "Our DFT code, r²SCAN single point with band energies (48 atoms, 24 k-points, bands at 4 k-points): 43 s on 4 vCPUs (Intel Xeon 6975P-C).", "Our DFT code, r²SCAN DFPT Γ-point phonons, permittivity and Born charges with their ground state (48 atoms, 40 k-points, further k-points of its own for the field's response): 27 min on 16 vCPUs (AMD EPYC).", "pydefect, finite-size charge corrections, 35 runs: 2 to 9 s each on 4 vCPUs, summing to 2.0 min.", "Its runs, timed or not, include those on the perfect crystal, and the semilocal search for the defect's structures."]}}